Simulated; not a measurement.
{"formula": "Dy3AgGeS7", "space_group": "P6_3", "property": "self-trapping of a carrier as a small polaron", "of": {"carrier": "hole"}, "method": {"name": "r²SCAN supercell at one k-point, searched from several distortions in PBEsol, with the carrier's self-interaction avoided by taking its energy from an orbital of the distorted, neutral cell and its forces from a run with a twentieth of it, and corrected for the cell's size", "program": "VASP 6.6.1, with our DFT code for the permittivities, and pydefect 0.10.1 for the correction", "known_error": "In 34 cases in oxides and halides, of which only three were free holes, it agreed with measurement on whether a carrier traps itself."}, "notes": ["The remaining notes are on the crystal's structure and ground state.", "Dy is calculated as trivalent, with its 4f electrons held in the core, so their moment and levels are left out. Its PAW file is pslibrary's, regenerated with an added f projector that was set by agreement with VASP.", "r²SCAN puts Cu's and Ag's filled d levels too high, so such a compound's gap is typically 0.6 to 1.1 eV too narrow, and can close."], "caution": "Some of these results are doubtful; see the notes after them.", "values": {"trapping_energy_eV": null}, "structure": {"cell": {"a": 9.981, "c": 5.774}, "sites": [["Ag", "2a", 0, 0, 0], ["Dy", "6c", 0.1332, 0.361, 0.3978], ["Ge", "2b", "1/3", "2/3", 0.813], ["S", "2b", "1/3", "2/3", 0.1919], ["S", "6c", 0.107, 0.275, 0.9366], ["S", "6c", 0.1016, 0.5807, 0.6514]], "relaxed_in": "r²SCAN", "starting_structure": "a guess, made by putting other elements into another crystal's structure, and relaxing or resizing it with learned potentials"}, "ground_state": {"method": "r²SCAN", "program": "our DFT code", "energy_above_hull_meV_per_atom": 10, "magnetic_order_without_4f_moments": "none"}, "notes_on_the_results": {"notes": ["The supercell has 48 atoms, and its images lie 10.0 Å apart. In that cell, at one mean-value k-point, away from Γ, VASP relaxed five starting distortions with PBEsol, and then with r²SCAN the lowest that stayed localised and the likeliest that didn't. In r²SCAN, at that k-point, the undistorted cell's highest filled orbital is 67% on S, 17% on Ag and 14% on Dy, counting only what lies within spheres about the atoms. The hole's level is the energy of the highest filled orbital of the distorted, neutral cell.", "The numbers below aren't settled, and the hole may not be trapped at all, since it is spread over many atoms, and bound only by the correction for the cell's size.", "A localised hole gains only 0.01 eV over a free one at the valence-band top, which is too little to tell whether it traps itself. Its level lies 0.26 eV above that edge, and the distortion costs 0.25 eV of that. In this small cell the hole is on the verge of spreading out, so these numbers are for the lowest-energy structure in which it stayed localised. The true polaron may be a little wider, with a slightly different energy, and its level's depth is less certain than usual.", "19% of its orbital is on one Ag, with 33% in all on three S nearby. The Ag's 3 bonds to S, of 2.42 Å, change by between −0.03 and +0.01 Å.", "These energies already include pydefect's correction for the cell's small size, mostly for the ions' polarisation beyond it. It lowers the hole's energy by 0.14 eV and deepens its level by 0.27 eV, but those parts depend on the supercell, and only the totals belong to the crystal. The correction uses a high-frequency permittivity of 7.1 to 7.2 by axis, and a static permittivity of 15.8 to 16.3 by axis.", "The 4f shell of Dy is frozen, so the hole can't go into it here. If it does in the real crystal, it is trapped more deeply.", "Hopping barrier: not settled, since hops are searched for in PBEsol, which doesn't hold the hole in this state."]}, "run_times": {"this_property": ["Our DFT code, r²SCAN single point (24 atoms, 36 k-points): 14 s on 4 vCPUs (AMD EPYC).", "Our DFT code, r²SCAN DFPT Γ-point phonons, permittivity and Born charges with their ground state (24 atoms, 45 k-points, 288-point k-mesh for the field's response in a reduced basis): 26 min on 16 vCPUs (Intel Xeon).", "pydefect, finite-size charge corrections, 4 runs: 3 s each on 4 vCPUs (AMD EPYC), summing to 12 s."]}}